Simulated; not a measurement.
{"formula": "ZnIn2Se2S2", "space_group": "P1", "property": "point defect", "of": {"defect": "Al on Zn's site"}, "method": {"name": "r²SCAN+rVV10 supercell at one k-point, searched from several starting structures in PBEsol, corrected for its size, and set against HSE06's band edges", "program": "VASP 6.6.1, with our DFT code for the band edges and the permittivity, and pydefect 0.10.1 for the correction"}, "notes": ["Charges from +1 to −3 were calculated, in a supercell of 49 atoms whose images lie 10.5 Å apart. There, at one mean-value k-point, away from Γ, VASP relaxed 19 defect structures with PBEsol, and then, with r²SCAN+rVV10, the best at each charge that the defect held. A relaxation stops, often at its first step in the second functional, once it is predicted to gain under 4 meV more in the first or 8 meV in the second, and that gain is counted. One that runs out of steps may have up to 50 meV left. The size correction (after Kumagai and Oba) uses a static permittivity of 9.3 to 10.2 by axis.", "Only the nearest neighbours are listed, so longer bonds may be left out.", "The remaining notes are on the crystal's structure and ground state.", "The gap in r²SCAN+rVV10 is typically 20 to 30% too narrow, by our tests."], "caution": "Some of these results are doubtful; see the notes after them.", "values": {"host_band_gap_eV": 2.18, "stable_charges": [1, 0], "transition_levels": [{"charges": "+1/0", "above_valence_band_eV": 2.15, "below_conduction_band_eV": 0.03, "kind": "shallow donor"}], "formation_energy_with_fermi_level_at_valence_band_top_eV": {"+1": -1.12, "0": 1.04, "-1": 3.78}, "formation_energy_with_fermi_level_in_mid_gap_eV": -0.03, "growth_for_these_energies": {"favours_the_defect": "most", "chemical_potentials_from_elements_at_0_K_eV": {"Al": -1.91, "Zn": -1.08}, "in_equilibrium_with": ["the phases into which the crystal would decompose, in its place", "solid ZnIn₂S₄ from the Materials Project", "solid ZnIn₂Se₄ from the Materials Project", "solid InSe from the Materials Project", "solid In₂Se₃ from the Materials Project", "solid ZnAl₂S₄ from the Materials Project"]}}, "structure": {"cell": {"a": 5.554, "b": 5.603, "c": 6.878, "alpha": 113.34, "beta": 113.83, "gamma": 89.97}, "sites": [["Zn", "1a", 0, 0, 0], ["In", "1a", 0.5019, 0.4864, 0.0034], ["In", "1a", 0.7421, 0.2404, 0.5018], ["Se", "1a", 0.1322, 0.6447, 0.7328], ["Se", "1a", 0.9236, 0.8591, 0.2698], ["S", "1a", 0.3499, 0.3689, 0.2528], ["S", "1a", 0.6189, 0.0925, 0.7507]], "relaxed_in": "r²SCAN+rVV10", "starting_structure": "a calculated one from the Open Quantum Materials Database"}, "ground_state": {"method": "r²SCAN+rVV10", "program": "our DFT code", "energy_above_hull_meV_per_atom": 18, "magnetic_order": "none"}, "notes_on_the_results": {"notes": ["Aligned by the mean electrostatic potential, HSE06's valence-band top lies 0.31 eV below r²SCAN+rVV10's, and its conduction-band bottom 0.21 eV above r²SCAN+rVV10's, whose gap is 1.67 eV with the supercell's settings. Unless it is said below, a deep level stays put while those edges move, so its depth changes by that edge's shift.", "The level (+1/0) is shallow: no deeper state of its electron was found by a search that began in PBEsol, and a hydrogen-like model with a calculated band mass of 0.19 free-electron masses binds it by roughly 0.028 eV. No negative state was found to be stable in the gap (though the crossing (+1/−1) lies only 0.27 eV inside the conduction band).", "At a charge of +1, it has 2 S at 2.28 Å and 2 Se at 2.42 Å, where Zn had 2 S at 2.34 Å and 2 Se at 2.46 Å.", "At a charge of −1 it or the atoms near it can rearrange, but the best such structure that was found misses being stable by 0.56 eV where it comes nearest: it has 2 Se at 2.28 to 2.44 Å and 2 S at 2.29 Å, where Zn had 2 S at 2.34 Å and 2 Se at 2.46 Å, and lies 0.3 Å off the site, and one Se atom has moved 0.8 Å off its site.", "These energies put the crystal 18 meV per atom above its competing phases of other formulas, which is within the functional's error, so it is taken as level with them, which narrows the chemical potentials' range or fixes them.", "At a charge of −3 at least one starting structure didn't settle, or rearranged the whole cell, and is left out.", "With the Fermi level at the valence-band top, the formation energy is 6.75 eV at a charge of −2 and 9.20 eV at −3. By these runs those charges are never stable, and in a larger cell the defect may not keep them.", "With the Fermi level less than 1.12 eV above the valence-band top its energy is below zero, so it would form until it had pushed the Fermi level back."], "on_the_method": {"known_error": "Twenty donors' levels were 0.15 eV from measured ones on average, but the seven deeper than 0.1 eV were 0.4 off and the worst 1.4; formation energies were 0.5 eV off for Schottky and Frenkel pairs, nearly all in halides, and a like calculation of neutral oxygen vacancies was 0.8 eV off."}}, "run_times": {"this_property": ["Our DFT code, r²SCAN single point (7 atoms, 4×4×4 k-mesh): 13 s on 4 vCPUs (AMD EPYC).", "Our DFT code, r²SCAN single point (7 atoms, 294 k-points): 16 s on 16 vCPUs (AMD EPYC).", "Our DFT code, r²SCAN single point with band energies (7 atoms, 4×4×4 k-mesh, bands at 202 k-points): 14 s on 16 vCPUs (AMD EPYC).", "Our DFT code, r²SCAN single point with band energies (7 atoms, 4×4×4 k-mesh, bands at 7 k-points): 12 s on 4 vCPUs (AMD EPYC).", "Our DFT code, HSE06 single point (7 atoms, 4×4×4 k-mesh): 50 s on 16 vCPUs (AMD EPYC).", "Our DFT code, r²SCAN single point with band energies (7 atoms, 150 k-points, bands at 4 k-points): 27 s on 4 vCPUs (Intel Xeon).", "Our DFT code, r²SCAN DFPT Γ-point phonons, permittivity and Born charges with their ground state (7 atoms, 96 k-points, 294-point k-mesh for the density and further k-points of its own for the field's response): 85 s on 16 vCPUs (AMD EPYC).", "pydefect, finite-size charge corrections, 27 runs: 2 to 3 s each on 4 vCPUs, summing to 61 s.", "Its runs, timed or not, include those on the perfect crystal, and any on an element, but not those behind its hull of competing phases."]}}